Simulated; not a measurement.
{"material": "SiH on MoSi₂N₄", "family": "stacked monolayers of unlike semiconductors", "design": {"first": "MoSi2N4", "second": "SiH"}, "what": "The band offsets of one monolayer on another. The barrier for an electron is the second sheet's conduction edge less the first's, and for a hole the first's valence edge less the second's. Where a sheet's two faces are of different elements, the one named last faces the other sheet. A polar sheet's free structure may be given either way up. No sheet's stability was tested. Structures are Cartesian, in Å.", "method": "Each free sheet is relaxed in r²SCAN+rVV10 within its structure type, after a rough relaxation in PBEsol. Its band edges against the vacuum are HSE06's, with r²SCAN's shift by spin–orbit coupling. A slightly strained common cell, relaxed in r²SCAN+rVV10, adds the dipole that joining makes. It stands for a twisted or incommensurate stack, on which the spacing and binding depend. The sheets' mixing of states and screening of each other are left out, as are excitons, and an alloy is one ordered cell. All is in VASP, without spin polarisation.", "check_against_measurements": {"summary": "No barrier for electrons was scored against a measurement in this family. Five between dichalcogenides of Mo, W or Pt were missed by 0.07 eV on average (Baranowski 2017, Li 2021, Catanzaro 2023, Zhao 2024, Zhang 2025). The one that was found for another sheet, from MoS₂ into BN, is converted from two measurements for holes that disagree (Xing 2020, Huberich 2026), and the calculation is 1.3 eV under their mean. The barrier for holes failed its check, mostly through doubtful measurements that it missed by up to 2.8 eV, as from WSe₂ into SnS₂ (Zribi 2019). It was 0.4 to 0.5 eV too small into BN from three dichalcogenides (Ulstrup 2019, Sushko 2020, Magorrian 2022), and 0.4 too large from MoSe₂ into PbI₂ (Xiao 2020). From WS₂ into GaS it is 0.97 eV, against 0.58 for stoichiometric GaS and 0.92 for a sulphur-poor film (Lu 2021). The least change below is a guess from those misses. No binding energy was checked.", "properties": {"barrier for electrons": {"bar": "unchecked", "least_change_taken_as_resolved": "0.6 eV"}}, "failed": {"barrier for holes": "an error in a change of 1.12 eV, against a bar of 0.35 and 1.07 for predicting no change, mostly through three doubtful measurements among nine"}}, "caution": "Some of these results are doubtful; see the notes after them.", "first": {"name": "MoSi2N4", "formula": "MoSi2N4", "structure_type": "seven planes, like MoSi₂N₄", "edges_against_the_facing_vacuum_eV": {"r2SCAN": {"valence": -5.444, "conduction": -3.516}, "HSE06": {"valence": -5.892, "conduction": -3.493}, "HSE06_with_spin_orbit_shift": {"valence": -5.893, "conduction": -3.497}}, "edges_in_this_cell's_zone": ["Γ", "K"], "gap_eV": 2.396, "least_direct_gap_eV": 2.538, "vacuum_rise_from_far_to_facing_side_eV": -0.0, "before_relaxing": {"symbols": ["N", "Si", "N", "Mo", "N", "Si", "N"], "cell": [[2.9484, 0.0, 0.0], [-1.4742, 2.553389, 0.0], [0.0, 0.0, 21.283563]], "positions": [[1.4742, 0.85113, 7.0], [0.0, 1.70226, 7.643982], [0.0, 1.70226, 9.463982], [0.0, 0.0, 10.641782], [0.0, 1.70226, 11.819581], [0.0, 1.70226, 13.639581], [1.4742, 0.85113, 14.283563]]}, "relaxed": {"symbols": ["N", "Si", "N", "Mo", "N", "Si", "N"], "cell": [[2.891217, 0.0, 0.0], [-1.445609, 2.503867, 0.0], [0.0, 0.0, 20.957404]], "positions": [[1.445609, 0.834622, 7.0], [0.0, 1.669245, 7.495911], [0.0, 1.669245, 9.231317], [0.0, -0.0, 10.478702], [0.0, 1.669245, 11.726088], [0.0, 1.669245, 13.461494], [1.445609, 0.834622, 13.957404]]}}, "second": {"name": "SiH", "formula": "SiH", "structure_type": "a honeycomb capped on both sides", "edges_against_the_facing_vacuum_eV": {"r2SCAN": {"valence": -5.288, "conduction": -2.831}, "HSE06": {"valence": -5.566, "conduction": -2.642}, "HSE06_with_spin_orbit_shift": {"valence": -5.55, "conduction": -2.643}}, "edges_in_this_cell's_zone": ["Γ", "M"], "gap_eV": 2.907, "least_direct_gap_eV": 3.195, "vacuum_rise_from_far_to_facing_side_eV": -0.0, "before_relaxing": {"symbols": ["H", "Si", "Si", "H"], "cell": [[3.7074, 0.0, 0.0], [-1.8537, 3.210703, 0.0], [0.0, 0.0, 17.428893]], "positions": [[0.0, 0.0, 7.0], [0.0, 0.0, 8.42], [-0.0, 2.140468, 9.008893], [-0.0, 2.140468, 10.428893]]}, "relaxed": {"symbols": ["H", "Si", "Si", "H"], "cell": [[3.856507, 0.0, 0.0], [-1.928253, 3.339833, 0.0], [0.0, 0.0, 17.708693]], "positions": [[0.0, 0.0, 7.0], [0.0, 0.0, 8.491607], [0.0, 2.226555, 9.217086], [0.0, 2.226555, 10.708693]]}}, "alignment": "type II, with electrons in MoSi₂N₄ and holes in SiH, 2.00 eV apart", "barriers_from_first_into_second_eV": {"electron": 0.911, "hole": -0.4}, "stack": {"principal_strains": [[0.0042, 0.0042], [-0.0041, -0.0041]], "spacing_A": 2.607, "rigid_binding_meV_per_A2": 11.1, "rise_of_second_sheet_by_the_dipole_eV": 0.057, "before_relaxing": {"symbols": ["N", "Si", "N", "Mo", "N", "Si", "N", "N", "Si", "N", "Mo", "N", "Si", "N", "N", "Si", "N", "Mo", "N", "Si", "N", "N", "Si", "N", "Mo", "N", "Si", "N", "N", "Si", "N", "Mo", "N", "Si", "N", "N", "Si", "N", "Mo", "N", "Si", "N", "N", "Si", "N", "Mo", "N", "Si", "N", "H", "Si", "Si", "H", "H", "Si", "Si", "H", "H", "Si", "Si", "H", "H", "Si", "Si", "H"], "cell": [[7.681292, 0.0, 0.0], [-3.840646, 6.652195, 0.0], [0.0, 0.0, 27.240097]], "positions": [[3.840646, 2.217399, 7.0], [3.291982, 0.633543, 7.495911], [3.291982, 0.633543, 9.231317], [4.937974, 0.950314, 10.478702], [3.291982, 0.633543, 11.726088], [3.291982, 0.633543, 13.461494], [3.840646, 2.217399, 13.957404], [3.291983, 5.06834, 7.0], [2.743318, 3.484484, 7.495911], [2.743318, 3.484484, 9.231317], [4.38931, 3.801255, 10.478702], [2.743318, 3.484484, 11.726088], [2.743318, 3.484484, 13.461494], [3.291983, 5.06834, 13.957404], [1.097328, 3.167713, 7.0], [0.548663, 1.583856, 7.495911], [0.548663, 1.583856, 9.231317], [2.194655, 1.900627, 10.478702], [0.548663, 1.583856, 11.726088], [0.548663, 1.583856, 13.461494], [1.097328, 3.167713, 13.957404], [6.583965, 1.267086, 7.0], [2.194655, 6.335425, 7.495911], [2.194655, 6.335425, 9.231317], [0.0, 0.0, 10.478702], [2.194655, 6.335425, 11.726088], [2.194655, 6.335425, 13.461494], [6.583965, 1.267086, 13.957404], [0.548664, 6.018654, 7.0], [-0.0, 4.434797, 7.495911], [-0.0, 4.434797, 9.231317], [1.645991, 4.751568, 10.478702], [-0.0, 4.434797, 11.726088], [-0.0, 4.434797, 13.461494], [0.548664, 6.018654, 13.957404], [-1.645991, 4.118027, 7.0], [5.486637, 2.53417, 7.495911], [5.486637, 2.53417, 9.231317], [-0.548664, 2.850941, 10.478702], [5.486637, 2.53417, 11.726088], [5.486637, 2.53417, 13.461494], [-1.645991, 4.118027, 13.957404], [1.645991, 0.316772, 7.0], [-2.743319, 5.385111, 7.495911], [-2.743319, 5.385111, 9.231317], [-1.097327, 5.701882, 10.478702], [-2.743319, 5.385111, 11.726088], [-2.743319, 5.385111, 13.461494], [1.645991, 0.316772, 13.957404], [-1.610323, 3.496098, 20.240097], [-1.610323, 3.496098, 18.74849], [0.31, 2.387399, 18.023011], [0.31, 2.387399, 16.531404], [2.230323, 3.496098, 20.240097], [2.230323, 3.496098, 18.74849], [4.150646, 2.387399, 18.023011], [4.150646, 2.387399, 16.531404], [0.31, 0.17, 20.240097], [0.31, 0.17, 18.74849], [-1.610323, 5.713497, 18.023011], [-1.610323, 5.713497, 16.531404], [4.150646, 0.17, 20.240097], [4.150646, 0.17, 18.74849], [2.230323, 5.713497, 18.023011], [2.230323, 5.713497, 16.531404]]}, "relaxed": {"symbols": ["N", "Si", "N", "Mo", "N", "Si", "N", "N", "Si", "N", "Mo", "N", "Si", "N", "N", "Si", "N", "Mo", "N", "Si", "N", "N", "Si", "N", "Mo", "N", "Si", "N", "N", "Si", "N", "Mo", "N", "Si", "N", "N", "Si", "N", "Mo", "N", "Si", "N", "N", "Si", "N", "Mo", "N", "Si", "N", "H", "Si", "Si", "H", "H", "Si", "Si", "H", "H", "Si", "Si", "H", "H", "Si", "Si", "H"], "cell": [[7.681292, 0.0, 0.0], [-3.840646, 6.652195, 0.0], [0.0, 0.0, 27.265992]], "positions": [[3.840505, 2.217347, 7.000486], [3.292509, 0.633215, 7.491401], [3.292484, 0.633442, 9.227951], [4.938019, 0.950208, 10.473211], [3.291319, 0.632679, 11.717571], [3.291361, 0.632622, 13.452946], [3.839304, 2.217029, 13.936242], [3.292174, 5.067866, 7.000121], [2.742584, 3.484063, 7.491353], [2.742785, 3.484083, 9.227848], [4.38933, 3.801447, 10.472922], [2.743178, 3.485318, 11.716631], [2.743161, 3.485129, 13.451705], [3.292945, 5.067702, 13.944721], [1.096733, 3.167256, 7.000016], [0.548108, 1.583828, 7.49106], [0.548371, 1.583616, 9.227911], [2.194361, 1.900553, 10.472968], [0.547889, 1.584439, 11.718497], [0.548577, 1.584668, 13.455325], [1.098763, 3.169472, 13.943369], [6.583257, 1.266978, 7.000163], [2.194752, 6.335088, 7.491033], [2.194833, 6.335459, 9.227878], [-0.000136, 5.2e-05, 10.473621], [2.194383, 6.335036, 11.719034], [2.194338, 6.335791, 13.456177], [6.58376, 1.267177, 13.948085], [0.549091, 6.018439, 7.0], [-0.000118, 4.434798, 7.491158], [-0.000107, 4.434793, 9.227647], [1.645859, 4.751751, 10.472738], [-0.000353, 4.435139, 11.717681], [-0.000162, 4.435135, 13.453952], [0.547325, 6.018962, 13.94717], [-1.646253, 4.118581, 7.000016], [5.486452, 2.534903, 7.491429], [5.48633, 2.534688, 9.228036], [-0.548773, 2.850988, 10.472809], [5.487352, 2.533985, 11.717908], [5.487285, 2.53409, 13.45344], [-1.645762, 4.116473, 13.947047], [1.646038, 0.317271, 7.000169], [-2.743276, 5.385485, 7.491025], [-2.743628, 5.385415, 9.227809], [-1.097485, 5.701902, 10.472555], [-2.742451, 5.385313, 11.718421], [-2.743086, 5.384637, 13.455266], [1.645254, 0.317432, 13.946056], [-1.609641, 3.49643, 20.265992], [-1.609407, 3.49604, 18.774716], [0.310145, 2.386204, 18.042881], [0.30906, 2.387199, 16.551759], [2.229809, 3.496511, 20.265117], [2.231209, 3.49572, 18.773438], [4.152581, 2.387705, 18.044796], [4.15126, 2.387907, 16.55426], [0.309851, 0.169633, 20.265332], [0.310838, 0.169473, 18.773624], [-1.609069, 5.712766, 18.042408], [-1.60964, 5.713275, 16.550987], [4.150275, 0.169681, 20.265708], [4.15118, 0.170302, 18.774271], [2.230281, 5.713918, 18.042822], [2.22953, 5.713584, 16.55166]]}}, "notes_on_the_results": {"warnings": ["One barrier is too near zero for this method to settle the type of alignment."]}, "run_times": ["r²SCAN+rVV10 relaxation of a free sheet in VASP, on 11×11 k-points (7 atoms): 274 s on 16 vCPUs (AMD EPYC).", "r²SCAN and HSE06 bands of a free sheet in VASP, on 18×18 k-points (7 atoms): 652 s on 16 vCPUs (AMD EPYC).", "r²SCAN bands of a free sheet with spin–orbit coupling in VASP, on 36×36 k-points (7 atoms): 865 s on 16 vCPUs (AMD EPYC).", "r²SCAN+rVV10 relaxation of a free sheet in VASP, on 8×8 k-points (4 atoms): 206 s on 16 vCPUs (AMD EPYC).", "r²SCAN and HSE06 bands of a free sheet in VASP, on 12×12 k-points (4 atoms): 108 s on 16 vCPUs (Intel Xeon).", "r²SCAN bands of a free sheet with spin–orbit coupling in VASP, on 24×24 k-points (4 atoms): 93 s on 16 vCPUs (AMD EPYC).", "r²SCAN+rVV10 search for the stack's spacing in VASP, on 3×3 k-points (65 atoms): 280 s on 16 vCPUs (AMD EPYC).", "r²SCAN+rVV10 relaxation of the stack in VASP, on 3×3 k-points (65 atoms): 795 s on 16 vCPUs (AMD EPYC).", "r²SCAN+rVV10 energy and dipole of the stack in VASP, on 3×3 k-points (65 atoms): 825 s on 16 vCPUs (AMD EPYC).", "r²SCAN+rVV10 energy and dipole of the stack's lower sheet in VASP, on 3×3 k-points (49 atoms): 638 s on 16 vCPUs (AMD EPYC).", "r²SCAN+rVV10 energy and dipole of the stack's upper sheet in VASP, on 3×3 k-points (16 atoms): 137 s on 16 vCPUs (AMD EPYC)."]}